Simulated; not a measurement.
{"formula": "LiY2MnS5", "space_group": "Cmc2_1", "property": "orbital make-up of the electronic states", "method": {"name": "r²SCAN, with Löwdin's projections of the states", "program": "our DFT code", "known_error": "In our tests on 61 crystals, our DFT code and VASP agreed within 0.05 eV on a centre and 1 point on a share nine times in ten, but another choice of orbitals often changes a share by 10 to 60% of itself, and typically moves a centre by 0.1 eV, or by 0.3 for an early metal's d and 0.7 for a metal's p."}, "notes": ["Our DFT code projects the states on free atoms' orbitals, made orthogonal by Löwdin's method, and our own script averages over energy, so counts and shares are approximate.", "A shell's centre is the mean energy of the middle 80% of its filled states, over all its element's atoms, and its marks are the means around their 10% and 90% points. Its count includes its share of the bonds, so a formally empty shell has one too.", "Energies are from the valence-band top, and states are counted down to −12 eV, or −17 for Y 4d and S 3p. A shell may have gaps between its marks, so its centre is a mean and needn't be a level. Weight in a distant band can pull a mark far out, and the centre too.", "The shares of the highest filled and the lowest empty state are means over any states that are degenerate with them. Those within 0.3 eV can differ, since a flatter band nearby can outweigh that state.", "The rest of the states lies in shells that aren't named, such as most elements' outer s, or in no orbital, as between the atoms. Most metals' empty p shells aren't projected on, so their neighbours' counts and shares take in part of that weight.", "The d shell of Y is wide enough to take in part of the neighbours' states, so its weight in the filled states can be too high.", "The remaining notes are on the crystal's structure and ground state.", "r²SCAN can choose the wrong magnetic order, or give one to a crystal that really has none."], "caution": "The crystal's structure or ground state is in some doubt; see the notes after the results.", "structure": {"cell": {"a": 3.771, "b": 17.736, "c": 10.449}, "sites": [["Li", "4a", 0, 0.2249, 0], ["Y", "4a", 0, 0.1044, 0.307], ["Y", "4a", 0, 0.1154, 0.6906], ["Mn", "4a", 0, 0.4095, 0.4906], ["S", "4a", 0, 0.0285, 0.0682], ["S", "4a", 0, 0.308, 0.3411], ["S", "4a", 0, 0.3216, 0.6588], ["S", "4a", 0, 0.3579, 0.9999], ["S", "4a", 0, 0.4824, 0.3048]], "relaxed_in": "r²SCAN", "starting_structure": "a calculated one from the Alexandria database"}, "values": {"filled_shells": {"Y 4d": {"electrons_per_atom": 1.8, "centre_eV": null, "lower_mark_eV": null, "upper_mark_eV": -1.2}, "Mn 3d": {"electrons_per_atom": 5.4, "centre_eV": -2.82, "lower_mark_eV": -4.5, "upper_mark_eV": -0.8}, "S 3p": {"electrons_per_atom": 4.8, "centre_eV": -2.56, "lower_mark_eV": -4.5, "upper_mark_eV": -0.8}}, "shares_within_0.3_eV_of_the_valence_band_top_percent": {"S 3p": 68, "Mn 3d": 25, "Y 4d": 3, "the rest": 4}, "shares_within_0.3_eV_of_the_conduction_band_bottom_percent": {"S 3p": 45, "Mn 3d": 40, "Y 4d": 8, "the rest": 7}, "shares_of_the_highest_filled_state_percent": {"S 3p": 64, "Mn 3d": 30, "Y 4d": 2, "the rest": 4}, "shares_of_the_lowest_empty_state_percent": {"S 3p": 44, "Mn 3d": 42, "Y 4d": 7, "the rest": 7}}, "ground_state": {"method": "r²SCAN", "program": "our DFT code", "energy_above_hull_meV_per_atom": 38, "magnetic_order": "antiferromagnetic"}, "notes_on_the_results": {"notes": ["Part of Y 4d lies far down, among the s bands, which pull its lower mark down to −12.2 eV, and can pull its centre too, which comes out at −3.84 eV, so neither is given as a value.", "The remaining notes are on the crystal's structure and ground state.", "Without a U, the gap in r²SCAN of a compound with moments on an open d shell can be several times too narrow."]}, "run_times": {"this_property": ["Our DFT code, r²SCAN single point with density of states (36 atoms, 48 k-points, 336-point k-mesh for the density of states, spin-polarised): 23 min on 16 vCPUs (Intel Xeon)."]}}